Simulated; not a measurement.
{"formula": "BaRuO3", "space_group": "P6_3/mmc", "property": "Bader charges", "method": {"name": "r²SCAN, with Bader's analysis of the density", "program": "our DFT code", "known_error": "In our tests on over 100 crystals, our DFT code's and VASP's mean charges of an element differed by 0.01 e in the median, and by about 0.3 e at most, in perchlorates, where our DFT code's match a calculation with all the electrons."}, "notes": ["Sites are numbered by element in the order of the structure's list, and are given only where an element's atoms differ by 0.05 e or more.", "A Bader charge is not an oxidation state: in a salt it's usually smaller, and in an alloy it also counts how the atoms share the space.", "Our own script averages the atoms' charges, and gives any maximum of the density on a bond between two like atoms of a non-metal or metalloid to those atoms.", "Electrons between the atoms, as in an electride, count as an atom's unless the density has a maximum there.", "The remaining notes are on the crystal's structure and ground state.", "Without a U, r²SCAN can turn an insulating oxide or halide with moments into a metal.", "r²SCAN can give a metal moments that are too large, or that the real one lacks, and can choose the wrong order."], "caution": "The crystal's structure or ground state is in some doubt; see the notes after the results.", "structure": {"cell": {"a": 5.748, "c": 9.54}, "sites": [["Ba", "2a", 0, 0, 0], ["Ba", "2c", "1/3", "2/3", 0.25], ["Ru", "4f", "1/3", "2/3", 0.6152], ["O", "6g", 0.5, 0, 0], ["O", "6h", 0.821, 0.642, 0.25]], "relaxed_in": "r²SCAN", "starting_structure": "a calculated one from the Materials Project"}, "values": {"mean_charges_e": {"Ba": 1.62, "Ru": 1.75, "O": -1.13}, "charges_of_unlike_sites_e": {"O1": -1.16, "O2": -1.1}, "mean_basin_volumes_Å3": {"Ba": 21.8, "Ru": 10.4, "O": 12.0}}, "ground_state": {"method": "r²SCAN", "program": "our DFT code", "energy_above_hull_meV_per_atom": 0, "magnetic_order": "antiferromagnetic"}, "notes_on_the_results": {"notes": ["The remaining notes are on the crystal's structure and ground state.", "The Ru ions lie on a symmetry axis and, by a rough count from the net moment, may have their d level partly filled, and no run started from a Jahn–Teller distortion that alternates from ion to ion. So r²SCAN could have missed a gap that needs such a distortion, or an order of the orbitals or charges.", "The ground state leaves out spin–orbit coupling, which is strong on Ru, and can change or remove the moments, and with them the order and any gap."]}, "run_times": {"this_property": ["Our DFT code, r²SCAN single point with Bader charges (20 atoms, 486 k-points, spin-polarised): 24 s on 16 vCPUs (AMD EPYC)."]}}